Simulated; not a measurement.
{"formula": "AgCrOF4", "space_group": "P-1", "property": "magnetic ground state among collinear orders", "method": {"name": "r²SCAN+U (U = 1 eV on Cr)", "program": "dft", "known_error": "On oxides and halides with a U in our tests, it told rightly whether a magnet has a net moment or is an antiferromagnet in 158 of 184, missed measured ordered moments by 0.3 μB on average, and gave an order to 10 of 11 that really have none. Its competing phases and elements may have used one too. Put on one zero, their energies agreed within 0.13 meV per atom in nine of ten, but about one magnetic run in fifty ended in another state."}, "notes": ["The moments are spins alone, and a site's is that within a sphere whose radius is about 0.4 of its atom's shortest bond.", "A label such as F1 counts that element's sites, in the structure's order.", "The polarisation is averaged over about 0.1 eV."], "caution": "Some of these results are doubtful; see the notes after them.", "structure": {"cell": {"a": 3.562, "b": 5.16, "c": 5.405, "alpha": 78.73, "beta": 76.14, "gamma": 69.4}, "sites": [["Ag", "1a", 0, 0, 0], ["Cr", "1h", 0.5, 0.5, 0.5], ["O", "1g", 0, 0.5, 0.5], ["F", "2i", 0.2801, 0.8305, 0.6534], ["F", "2i", 0.5177, 0.7135, 0.1706]], "relaxed_in": "r²SCAN+U (U = 1 eV on Cr)", "starting_structure": "a calculated one, made by putting other elements into a structure from the Materials Project or the Crystallography Open Database and relaxing it with the learned potential PET-OMat"}, "values": {"magnetic_order": "ferrimagnetic", "kind_of_order_is_decided_in_this_method": true, "net_moment_μB_per_formula_unit": 1.0, "magnetisation_T": 0.13, "site_moments_μB": {"Ag": -0.48, "Cr": 1.71, "O": -0.38, "F1": -0.05, "F2": -0.05}, "spin_polarisation_at_fermi_level_percent": 100, "whole_band_gap_of_the_insulating_spin_eV": 3.16, "list_of_orders": [{"order": "the ground state's order (spins opposed in none of the Ag–Ag pairs at 3.55 Å, none of the Cr–Cr pairs at 3.55 Å, all of the Ag–Cr pairs at 3.69 Å and all at 3.82 Å)", "energy_meV_per_magnetic_atom": -38}, {"order": "spins opposed in none of the Ag–Ag pairs at 3.55 Å, none of the Cr–Cr pairs at 3.55 Å, all of the Ag–Cr pairs at 3.69 Å and half at 3.82 Å", "energy_meV_per_magnetic_atom": -26}, {"order": "spins opposed in none of the Ag–Ag pairs at 3.55 Å, none of the Cr–Cr pairs at 3.55 Å, all of the Ag–Cr pairs at 3.69 Å and none at 3.82 Å", "energy_meV_per_magnetic_atom": -18.7}, {"order": "parallel spins", "energy_meV_per_magnetic_atom": 0}, {"order": "spins opposed in all of the Ag–Ag pairs at 3.55 Å, all of the Cr–Cr pairs at 3.55 Å, all of the Ag–Cr pairs at 3.69 Å and all at 3.82 Å", "energy_meV_per_magnetic_atom": 154}]}, "ground_state": {"method": "r²SCAN+U", "program": "dft", "energy_above_hull_meV_per_atom": 131}, "notes_on_the_results": {"notes": ["By their coarse meshes of k-points, the list's energies can be several meV off.", "Spins are parallel out to 3.56 Å, and opposed in all of the Ag–Cr pairs at 3.67 Å and in all at 3.78 Å. The pairs that O or F bridges at over 140° are Cr–O–Cr at 3.56 Å (180°), all parallel; and Ag–F–Cr at 3.78 Å (145°), all opposed.", "This is the lowest state found from 21 collinear starts. The list's distances and energies, per Ag or Cr atom, are from rougher runs with fewer k-points, on the structure relaxed from parallel spins. With the two compared states relaxed and with the full k-points, this state lies 40 meV per Ag or Cr atom below parallel spins. The list leaves out further states, from −15.2 up.", "The electrons with a U may settle in several states, and this is the lowest that a search found in this cell.", "It is a half-metal, with its gap in the minority spin.", "The crystal comes out as a metal with its U, which suits insulators: a U favours moments, and an order of charges or orbitals that would open a gap can be missed."]}}